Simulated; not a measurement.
{"formula": "C12H16N6O10", "space_group": "P-1", "property": "band gap", "method": {"name": "HSE06, without phonons or spin–orbit coupling, but for the values that name the coupling", "program": "dft", "known_error": "In our tests on crystals of molecules or rare-gas atoms, HSE06's gap was 2 to 4.6 eV narrower than our G₀W₀'s and 3.8 narrower than one measured band gap, though 0.3 above one edge of absorption."}, "notes": ["Coordinates of k are in the reciprocal axes of the conventional cell."], "structure": {"cell": {"a": 5.161, "b": 6.447, "c": 12.209, "alpha": 102.06, "beta": 95.2, "gamma": 110.09}, "sites": [["C", "2i", 0.0159, 0.3861, 0.2134], ["C", "2i", 0.1093, 0.3197, 0.1132], ["C", "2i", 0.1425, 0.4532, 0.7702], ["C", "2i", 0.25, 0.1714, 0.1114], ["C", "2i", 0.2785, 0.0938, 0.2082], ["C", "2i", 0.4194, 0.9295, 0.2212], ["H", "2i", 0.0755, 0.3834, 0.04], ["H", "2i", 0.2097, 0.0869, 0.4326], ["H", "2i", 0.2414, 0.1671, 0.5785], ["H", "2i", 0.2072, 0.8929, 0.5113], ["H", "2i", 0.2053, 0.5508, 0.4418], ["H", "2i", 0.266, 0.601, 0.5734], ["H", "2i", 0.3356, 0.1167, 0.0378], ["H", "2i", 0.3593, 0.2355, 0.8516], ["O", "2i", 0.1825, 0.374, 0.8539], ["O", "2i", 0.2216, 0.4162, 0.6771], ["O", "2i", 0.3049, 0.6727, 0.5105], ["O", "2i", 0.425, 0.8646, 0.3077], ["O", "2i", 0.4692, 0.1308, 0.8665], ["N", "2i", 0.0599, 0.3114, 0.3047], ["N", "2i", 0.1498, 0.0339, 0.5057], ["N", "2i", 0.1843, 0.1646, 0.3014]], "relaxed_in": "r²SCAN+rVV10", "starting_structure": "a measured one from the Crystallography Open Database"}, "values": {"band_gap_eV": 4.05, "gap_type": "indirect", "valence_top_at": "Γ", "conduction_bottom_at": "zone-boundary point k = (0.5, 0, −0.5)", "least_direct_gap_eV": 4.14, "least_direct_gap_at": "zone-boundary point k = (0, 0, 0.5)", "band_gap_with_spin_orbit_eV": 4.05}, "ground_state": {"method": "r²SCAN+rVV10", "program": "dft", "energy_above_hull_meV_per_atom": 217, "band_gap_eV": 2.81, "magnetic_order": "none"}, "notes_on_the_results": {"notes": ["Spin–orbit coupling doesn't change the gap in r²SCAN on this structure, and so is taken not to change HSE06's.", "The remaining notes are on the crystal's structure and ground state.", "Its volume ends 5% smaller than in the measured structure from which it began. The calculation leaves out thermal and zero-point expansion."]}, "run_times": {"this_property": ["HSE06 single point with band energies (44 atoms, 30 k-points, bands at 9 k-points): 30 s on 16 vCPUs (AMD EPYC).", "r²SCAN single point, 2 runs (44 atoms): 5 s (30 k-points) and 25 s (120 k-points) on 16 vCPUs.", "r²SCAN single point with band energies, 2 runs (44 atoms, 30 k-points): 13 s (bands at 107 k-points) and 15 s (bands at 59 k-points) on 16 vCPUs.", "r²SCAN+SOC single point with band energies (44 atoms, 30 k-points, with a search for the band edges over many further k-points): 44 s on 16 vCPUs (AMD EPYC).", "Together these used 35 vCPU-minutes.", "Of these, the runs added for a study of the band edges with spin–orbit coupling (methods run: r²SCAN, r²SCAN+SOC) used 27 vCPU-minutes.", "A calculation may also rest on runs that weren't added for it."]}}